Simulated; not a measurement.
{"formula": "KLiScCl5", "space_group": "C2/c", "property": "band gap", "method": {"name": "HSE06, without phonons or spin–orbit coupling, but for the values that name the coupling", "program": "dft"}, "notes": ["HSE06's band edges were sought on its k-mesh, at points where the ground state's bands lie at or near their edges, and where its own levels pointed to a narrower gap. So a place that symmetry doesn't fix is usually taken from those bands, and is only rough.", "Coordinates of k are in the reciprocal axes of the conventional cell."], "values": {"band_gap_eV": 5.23, "gap_type": "direct", "valence_top_at": "near k = (0, 0.1, 0)", "conduction_bottom_at": "near k = (0, 0.1, 0)", "least_direct_gap_eV": 5.23, "band_gap_with_spin_orbit_eV": 5.23}, "structure": {"cell": {"a": 8.258, "b": 11.453, "c": 9.338, "beta": 110.92}, "sites": [["K", "4e", 0, 0.3502, 0.25], ["Li", "4e", 0, 0.6876, 0.25], ["Sc", "4a", 0, 0, 0], ["Cl", "4e", 0, 0.0776, 0.25], ["Cl", "8f", 0.1102, 0.1953, 0.6037], ["Cl", "8f", 0.1968, 0.4329, 0.942]], "relaxed_in": "r²SCAN+rVV10", "starting_structure": "a calculated one from the Alexandria database"}, "ground_state": {"method": "r²SCAN+rVV10", "program": "dft", "energy_above_hull_meV_per_atom": 28, "band_gap_eV": 4.09, "magnetic_order": "none"}, "notes_on_the_results": {"notes": ["Spin–orbit coupling doesn't change the gap in r²SCAN on this structure, and so is taken not to change HSE06's."], "on_the_method": {"known_error": "In our tests on ten ionic halides to which it gave 4 to 6 eV, HSE06 was 1.1 to 2.6 eV narrower than the measured band gap."}}, "run_times": {"this_property": ["HSE06 single point with band energies (16 atoms, 18 k-points, bands at 5 k-points): 20 s on 16 vCPUs (Intel Xeon).", "r²SCAN single point (16 atoms, 24 k-points): 12 s on 4 vCPUs (Intel Xeon).", "r²SCAN single point (16 atoms, 100 k-points): 5 s on 16 vCPUs (AMD EPYC).", "r²SCAN single point with band energies (16 atoms, 24 k-points, bands at 44 k-points): 4 s on 16 vCPUs (AMD EPYC).", "r²SCAN single point with band energies (16 atoms, 24 k-points, bands at 19 k-points): 19 s on 4 vCPUs (Intel Xeon).", "r²SCAN+SOC single point with band energies (16 atoms, 24 k-points, with a search for the band edges over many further k-points): 8 s on 16 vCPUs (AMD EPYC).", "Together these used 12 vCPU-minutes.", "Of these, the runs added for a study of the band edges with spin–orbit coupling (methods run: r²SCAN, r²SCAN+SOC) used 6.6 vCPU-minutes.", "A calculation may also rest on runs that weren't added for it."]}}